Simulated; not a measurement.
{"formula": "C20H16Br2Fe2", "space_group": "P2_1/c", "property": "relaxed structure and formation energy", "method": {"name": "r²SCAN+rVV10", "program": "dft", "known_error": "On molecular and organic crystals with hydrogen in our tests, none with a Hubbard U, it put 14 formation energies 0.1 eV per atom below their measured enthalpies, and made volumes 5% too small, on average. Its competing phases and elements may have used any of our builds. Put on one zero, their energies agreed within 0.13 meV per atom in nine of ten, but about one magnetic run in fifty ended in another state."}, "notes": ["The hull is built from a list of measured and predicted phases of these elements, in the same method. Most of those were relaxed by a learned potential and then loosely by DFT, which in a few left the potential's cell as it was.", "In our tests the cohesive energies of 22 transition metals missed by 0.4 eV per atom on average, and a compound carries its elements' errors in proportion.", "The formation energy leaves out zero-point energy, which matters with so much hydrogen.", "The cohesive energy is relative to free atoms, and not to free molecules.", "An organic compound can lie far above the hull and still keep, since its bonds change only over high barriers.", "The groups are judged by their atoms' distances, and leave out bonds to metals.", "A label such as C1 counts that element's sites, in the structure's order.", "Our list of phases has no other structure of this formula, so none was compared.", "In a crystal of molecules, the gap in r²SCAN+rVV10 was typically 35 to 45% narrower than by G₀W₀ in our tests."], "structure": {"cell": {"a": 8.666, "b": 10.392, "c": 11.757, "beta": 128.76}, "sites": [["Fe", "4e", 0.1754, 0.1655, 0.4601], ["C", "4e", 0.0165, 0.0139, 0.4478], ["C", "4e", 0.0168, 0.6003, 0.2482], ["C", "4e", 0.1039, 0.5948, 0.1781], ["C", "4e", 0.1507, 0.148, -0.0019], ["C", "4e", 0.1586, 0.0234, 0.334], ["C", "4e", 0.1795, 0.5295, 0.955], ["C", "4e", 0.2358, 0.2245, 0.1255], ["C", "4e", 0.2739, 0.1576, 0.9564], ["C", "4e", 0.4105, 0.2189, 0.6606], ["C", "4e", 0.4357, 0.241, 0.0568], ["H", "4e", 0.0129, 0.0958, 0.9398], ["H", "4e", 0.0738, 0.6548, 0.3456], ["H", "4e", 0.179, 0.2407, 0.1839], ["H", "4e", 0.2361, 0.6445, 0.2122], ["H", "4e", 0.2606, 0.0105, 0.3112], ["H", "4e", 0.2475, 0.1109, 0.8636], ["H", "4e", 0.3012, 0.5881, 0.041], ["H", "4e", 0.4461, 0.7307, 0.9452], ["Br", "4e", 0.4186, 0.6097, 0.6771]], "relaxed_in": "r²SCAN+rVV10", "before_relaxation": {"source": "a measured one from the Crystallography Open Database", "space_group": "P2_1/c", "cell": {"a": 8.756, "b": 10.561, "c": 11.834, "beta": 128.76}, "sites": [["Fe", "4e", 0.1763, 0.1644, 0.4615], ["C", "4e", 0.0164, 0.0137, 0.4482], ["C", "4e", 0.0158, 0.5979, 0.2469], ["C", "4e", 0.1027, 0.5934, 0.1772], ["C", "4e", 0.1547, 0.1507, 0.002], ["C", "4e", 0.1567, 0.0225, 0.3345], ["C", "4e", 0.1774, 0.5289, 0.955], ["C", "4e", 0.2404, 0.2268, 0.129], ["C", "4e", 0.2756, 0.1599, 0.9601], ["C", "4e", 0.4123, 0.2182, 0.6624], ["C", "4e", 0.4364, 0.2418, 0.0589], ["H", "4e", 0.0376, 0.1025, 0.954], ["H", "4e", 0.0648, 0.6436, 0.3327], ["H", "4e", 0.1913, 0.2383, 0.1807], ["H", "4e", 0.219, 0.6358, 0.2085], ["H", "4e", 0.2427, 0.0087, 0.3125], ["H", "4e", 0.2529, 0.1183, 0.8796], ["H", "4e", 0.2807, 0.5825, 0.0276], ["H", "4e", 0.461, 0.7349, 0.9436], ["Br", "4e", 0.4183, 0.6103, 0.678]]}}, "values": {"formation_energy_eV_per_atom": 0.058, "energy_above_hull_meV_per_atom": 239, "cohesive_energy_eV_per_atom": 5.05, "band_gap_eV": 2.83, "gap_is_direct": true, "least_direct_gap_eV": 2.83, "density_g_per_cm3": 2.12, "volume_Å3_per_atom": 10.32, "magnetic_order": "none", "covalent_groups_of_non_metals_per_formula_unit": {"C10H8": 1, "C5H4Br": 2}, "dimensions_of_bonding": 0, "is_polar": false, "nearest_neighbours_Å": {"C–H": 1.08, "C–C": 1.42, "C–Br": 1.89, "Fe–C": 2.0}, "neighbours": {"Fe": "10 C at 2.00 to 2.04 Å", "C1": "3 C (2 at 1.43 and 1 at 1.45 Å) and 1 Fe at 2.04 Å", "C2, C3, C4, C5, C6, C7, C8 and C10": "1 H at 1.08 Å, 2 C at 1.42 to 1.43 Å (C–C–C 107 to 108°) and 1 Fe at 2.02 to 2.04 Å", "C9": "2 C at 1.42 and 1.43 Å (110° apart), 1 Br at 1.89 Å and 1 Fe at 2.00 Å", "H1, H2, H3, H4, H5, H6, H7 and H8": "1 C at 1.08 Å", "Br": "1 C at 1.89 Å"}, "lowest_mixture_of_other_formulas": [{"formula": "CH4", "space_group": "I-43m", "share_of_atoms": 0.5, "formation_energy_eV_per_atom": -0.258, "structure_is_from": "the Materials Project"}, {"formula": "C", "share_of_atoms": 0.4}, {"formula": "FeBr2", "space_group": "P-3m1", "share_of_atoms": 0.075, "formation_energy_eV_per_atom": -0.7, "structure_is_from": "the Materials Project"}, {"formula": "Fe", "share_of_atoms": 0.025}], "energy_above_that_mixture_meV_per_atom": 239}, "measured": ["Measured at 123 K: a = 8.756 Å, b = 10.561 Å, c = 11.834 Å and β = 128.76° (Tahara et al., Organometallics, 2015; COD 4085076). The relaxed volume is 3.2% smaller. In the measured cell, the relaxed fractional coordinates put every atom but H within 0.05 Å of its measured place, and every H within 0.19 Å. A measured place of H is often rough, above all where it was found with X-rays, which hardly see H and put it too near the atom that it is bonded to."], "notes_on_the_results": {"notes": ["DFT reaches this structure both by itself and after a learned potential has taken the relaxation's first steps. No distortion of lower symmetry was looked for, except any that an order of spins or orbitals brings, so the crystal may be unstable against one.", "The strongest bonds, judged by their lengths, form separate Fe₂C₂₀H₁₆Br₂ groups, and the shortest contact between those is H–H at 2.18 Å. Between atoms other than H it is C–Br at 3.30 Å.", "The formation energy is relative to ferromagnetic bcc Fe, graphite, H₂ molecules and solid Br₂.", "No moments survive from a start with parallel spins.", "The band gap is direct, at the zone-boundary point k = (0.5, 0, 0). Here k is in the reciprocal axes of the conventional cell."]}, "run_times": {"relaxation_and_ground_state": ["The learned potential PET-OMat, first guess at the structure, which DFT may not use (80 atoms): 40 s on 4 vCPUs (AMD EPYC).", "r²SCAN+rVV10 single point, 2 runs (80 atoms, spin-polarised): 22 s (16 k-points) and 28 s (12 k-points) on 16 vCPUs (Intel Xeon).", "r²SCAN+rVV10 relaxation, 4 runs (80 atoms): from 21 s (16 k-points, 2 steps) to 49 s (12 k-points, 10 steps) on 16 vCPUs (Intel Xeon), summing to 2.0 min.", "r²SCAN+rVV10 single point with band energies, 3 runs (80 atoms, 16 k-points): from 28 s (bands at 18 k-points) to 68 s (bands at 54 k-points) on 16 vCPUs (Intel Xeon), summing to 2.2 min.", "Together these used 83 vCPU-minutes."]}}